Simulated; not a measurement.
{"formula": "V4C3", "space_group": "R-3m", "property": "orbital make-up of the electronic states", "method": {"name": "r²SCAN, with Löwdin's projections of the states", "program": "our DFT code", "known_error": "In our tests on 61 crystals, our DFT code and VASP agreed within 0.05 eV on a centre and 1 point on a share nine times in ten, but another choice of orbitals often changes a share by 10 to 60% of itself, and typically moves a centre by 0.1 eV, or by 0.3 for an early metal's d and 0.7 for a metal's p."}, "notes": ["Our DFT code projects the states on free atoms' orbitals, made orthogonal by Löwdin's method, and our own script averages over energy, so counts and shares are approximate.", "A shell's centre is the mean energy of the middle 80% of its filled states, over all its element's atoms, and its marks are the means around their 10% and 90% points. Its count includes its share of the bonds, so a formally empty shell has one too.", "Energies are from the Fermi level, and states are counted down to −17 eV. A shell may have gaps between its marks, so its centre is a mean and needn't be a level. Weight in a distant band can pull a mark far out, and the centre too.", "Densities of states are of both spins, and are converged to about 5%, except beside narrow peaks and in dips. Those at the Fermi level are averaged over about 0.1 eV, so beside a steep edge they take in its tail.", "The rest of the states lies in shells that aren't named, such as most elements' outer s, or in no orbital, as between the atoms. Most metals' empty p shells aren't projected on, so their neighbours' counts and shares take in part of that weight."], "values": {"filled_shells": {"V 3d": {"electrons_per_atom": 3.8, "centre_eV": -3.06, "lower_mark_eV": -7.4, "upper_mark_eV": -0.5}, "C 2p": {"electrons_per_atom": 3.3, "centre_eV": -4.59, "lower_mark_eV": -6.4, "upper_mark_eV": -2.5}}, "states_at_the_fermi_level_per_eV_per_atom": 0.42, "mean_states_per_eV_per_atom_in_ranges_from_the_fermi_level": {"−1.5 to 0 eV": 0.44, "−0.3 to 0 eV": 0.54, "0 to 0.3 eV": 0.45, "0 to 1.5 eV": 0.83}, "shares_at_the_fermi_level_percent": {"V 3d": 91, "C 2p": 7, "the rest": 2}, "states_at_the_fermi_level_per_eV_per_atom_of_its_element": {"V 3d": 0.67, "C 2p": 0.065}}, "structure": {"cell": {"a": 2.908, "c": 27.858}, "sites": [["V", "6c", 0, 0, 0.1264], ["V", "6c", 0, 0, 0.2892], ["C", "3a", 0, 0, 0], ["C", "6c", 0, 0, 0.4214]], "relaxed_in": "r²SCAN", "starting_structure": "a calculated one from the Open Quantum Materials Database"}, "ground_state": {"method": "r²SCAN", "program": "our DFT code", "energy_above_hull_meV_per_atom": 60, "magnetic_order": "none"}, "notes_on_the_results": {"notes": ["Within 1.5 eV of the Fermi level the density of states, per eV and atom and averaged over about 0.1 eV, is highest (1.47) at +1.35 eV. Within 1.5 eV of the Fermi level it is lowest (0.35) at −1.10 eV."]}, "run_times": {"this_property": ["Our DFT code, r²SCAN single point with density of states (7 atoms, 14×14×14 k-mesh, 26×26×26 k-mesh for the density of states): 25 s on 16 vCPUs (AMD EPYC)."]}}